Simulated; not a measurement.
{"formula": "ScMg8", "space_group": "I4/mmm", "property": "plasma frequency and Fermi velocity", "method": {"name": "r²SCAN", "program": "The DFT code and BoltzTraP2 26.3.1", "known_error": "In our tests on 28 metals, its plasma frequencies missed the measured ones by 13% in the median and were mostly too high, most of all in the magnets Fe and FeSn, at 1.7 and 2.6 times the measured."}, "notes": ["BoltzTraP2 interpolated the bands from 261 irreducible k-points. The sums over the Fermi surface are at 300 K, without spin–orbit coupling. The plasma frequency is Drude's, unscreened. All electrons are taken to have one mean free path λ, which isn't calculated. Correlations that make electrons heavier are left out."], "values": {"plasma_frequency_eV": 4.73, "rms_fermi_velocity_1e5_m_per_s": 6.32, "resistivity_times_mean_free_path_1e-16_ohm_m2": 15.3, "lowest_plasma_frequency_eV": 4.52, "highest_plasma_frequency_eV": 5.12, "resistivity_times_mean_free_path_along_best_axis_1e-16_ohm_m2": 12.7, "resistivity_times_mean_free_path_along_worst_axis_1e-16_ohm_m2": 17.0}, "structure": {"cell": {"a": 9.402, "c": 4.632}, "sites": [["Sc", "2a", 0, 0, 0], ["Mg", "8h", 0.3321, 0.3321, 0], ["Mg", "8i", 0.3344, 0, 0]], "relaxed_in": "r²SCAN", "starting_structure": "a calculated one from the Alexandria database"}, "ground_state": {"method": "r²SCAN", "program": "dft", "energy_above_hull_meV_per_atom": 10, "magnetic_order": "none"}, "notes_on_the_results": {"notes": ["The plasma frequency is 4.52 eV in the ab plane and 5.12 along c, with a root mean square of 4.73. On their own k-mesh, these sums have 0.49 states per eV and atom at the Fermi level.", "The resistivity times λ is 17.0 × 10⁻¹⁶ Ω m² in the ab plane and 12.7 along c, with a harmonic mean of 15.3."]}, "run_times": {"this_property": ["r²SCAN single point with band energies (9 atoms, 320 k-points, bands at 46 k-points): 15 s on 4 vCPUs (AMD EPYC).", "r²SCAN single point with band energies, 4 runs (9 atoms, 320 k-points): from 8 s (bands at 110 k-points) to 13 s (bands at 320 k-points) on 16 vCPUs (AMD EPYC), summing to 41 s.", "BoltzTraP2, band interpolation and Boltzmann transport, 3 runs (9 atoms, 8 bands): from 8 s (46 irreducible k-points) to 9 s (261 irreducible k-points) on 4 vCPUs (AMD EPYC), summing to 26 s.", "Together these used 14 vCPU-minutes."]}}